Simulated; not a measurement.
{"series": "Cu in place of In at the dislocations of InP", "what_changes": "the dislocation", "about": "These values are gathered from the members' own records, and the series may have further members that aren't given here. A pair of members is compared in the methods that have both. The methods disagree on it if two put it in opposite orders, each by more than any stated margin, and it's otherwise too close to tell if one is within that margin. Signs are counted likewise. A percentage is null where the mean size is within the margin. Agreement between methods doesn't show that they're right.", "quantities": [{"quantity": "the binding energy at the best place found, with the Fermi level at mid-gap unless a note says otherwise, in eV (positive for attraction)", "methods_and_checks": ["Plane-wave PAW DFT, on periodic arrays of dislocations 1 to 4 nm apart. r²SCAN relaxed the structures, and the other methods are single points. This kind of calculation missed its small check against measurements. In Si, r²SCAN binds neutral O 44% and neutral B 90% more strongly than measured, and neutral Au 53% more weakly, though measurements average over sites. A weaker check of sites, mostly against images of nitride alloys, passed with 9 of 10: in eight cases in GaN, AlN and diamond (four from one experiment) r²SCAN puts the solute on the observed side of the core, as its size alone would, and in GaN it picks the dislocation that gathers more Al, but not the one that gathers more Mg. Binding energies in other hosts, and the charge levels, are unchecked."], "members": [{"member": "30° Shockley partial (In core)", "note": "Its charge is 0 at the core and −2 in the perfect crystal. Its Fermi level is 65% of the way up the gap.", "r²SCAN": 1.27, "HSE06": 1.51, "dielectric-dependent r²SCAN hybrid": 1.29}, {"member": "30° Shockley partial (P core)", "note": "Its charge is −1 at the core and −2 in the perfect crystal. Its record lists doubts.", "r²SCAN": 0.56, "HSE06": 0.67, "dielectric-dependent r²SCAN hybrid": 0.62}, {"member": "90° Shockley partial (In core; double period)", "note": "Its charge is 0 at the core and −2 in the perfect crystal. Its Fermi level is 64% of the way up the gap.", "r²SCAN": 1.11, "HSE06": 1.37, "dielectric-dependent r²SCAN hybrid": 1.14}, {"member": "90° Shockley partial (P core; double period)", "note": "Its charge is −2 at the core and −2 in the perfect crystal. Its record lists doubts."}, {"member": "perfect 60° dislocation (In core)", "note": "Its charge is 0 at the core and −2 in the perfect crystal.", "r²SCAN": 1.14, "HSE06": 1.55, "dielectric-dependent r²SCAN hybrid": 1.34}, {"member": "perfect 60° dislocation (P core)", "note": "Its charge is +2 at the core and −2 in the perfect crystal. Its Fermi level is 63% of the way up the gap. Its record lists doubts.", "r²SCAN": 1.13, "HSE06": 1.64, "dielectric-dependent r²SCAN hybrid": 1.13}, {"member": "Lomer edge dislocation (In core)", "note": "Its charge is +1 at the core and −2 in the perfect crystal. Its record lists doubts.", "HSE06": 1.19, "dielectric-dependent r²SCAN hybrid": 1.0}, {"member": "Lomer edge dislocation (P core)", "note": "Its charge is −1 at the core and −2 in the perfect crystal. Its record lists doubts.", "r²SCAN": 1.02, "HSE06": 1.08, "dielectric-dependent r²SCAN hybrid": 1.07}, {"member": "perfect screw dislocation (glide set)", "note": "Its charge is 0 at the core and −2 in the perfect crystal.", "r²SCAN": 1.3, "HSE06": 1.71, "dielectric-dependent r²SCAN hybrid": 1.5}]}]}